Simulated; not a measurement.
{"formula": "ScSi", "space_group": "Cmcm", "property": "relaxed structure and ground state", "method": {"name": "LAK", "program": "VASP 6.6.1", "in_general": "The crystal is relaxed with density functional theory in VASP, a plane-wave PAW code, using LAK, a meta-GGA functional, with spin. DFT starts from a learned potential's guess (PET-MAD or PET-OMat) where that lies near the starting structure, and from the starting structure too where the guess goes far. A few collinear magnetic orders are tried wherever a moment survives, and the relaxation keeps the starting symmetry unless such an order lowers it. All this is at 0 K, for perfectly ordered crystals, without zero-point energy, spin–orbit coupling, a Hubbard U or long-range dispersion forces. VASP gives the energies, forces and stresses, and our own optimiser moves the atoms and the cell, with the stress corrected for the finite cutoff."}, "structure": {"cell": {"a": 4.011, "b": 9.917, "c": 3.663}, "sites": [["Sc", "4c", 0, 0.1395, 0.25], ["Si", "4c", 0, 0.4204, 0.25]], "relaxed_in": "LAK", "starting_structure": "a calculated one from the Materials Project", "before_relaxation": {"space_group": "Cmcm", "cell": {"a": 3.994, "b": 9.907, "c": 3.667}, "sites": [["Sc", "4c", 0, 0.1392, 0.25], ["Si", "4c", 0, 0.4194, 0.25]]}}, "values": {"volume_Å3_per_atom": 18.21, "density_g_per_cm3": 3.33, "formation_energy_eV_per_atom": -0.78, "band_gap_eV": 0.0, "magnetic_order": "none"}, "notes_on_the_results": {"notes": ["Relaxed ScSi: space group Cmcm, 4 atoms in the primitive cell, 18.21 Å³ per atom, 3.33 g/cm³", "Neighbours: Sc has 7 Si (4 at 2.78, 1 at 2.79 and 2 at 2.96 Å) and 8 Sc (2 at 3.32, 4 at 3.49 and 2 at 3.66 Å). Si has 2 Si at 2.42 Å (98° apart) and 7 Sc (4 at 2.78, 1 at 2.79 and 2 at 2.96 Å).", "Formation energy: −0.780 eV per atom, from hcp Sc (space group P6_3/mmc, ferromagnetic in LAK, unlike the real metal) and Si (space group Fd-3m).", "Magnetism: no moments. No lower state came from starting with parallel spins.", "Band gap (LAK): none, so it is a metal. The density of states at the Fermi level, averaged over about 0.1 eV, is 0.48 per eV per atom."]}, "run_times": {"this_calculation": ["VASP, LAK single point, 3 runs (4 atoms, light settings): from 36 s (336 k-points) to 73 s (336 k-points, spin-polarised) on 4 vCPUs (AMD EPYC), summing to 2.6 min.", "The learned potential PET-OMat, finite-difference Hessian to precondition DFT's relaxation, 2 runs (4 atoms): 9 to 11 s each on 4 vCPUs (AMD EPYC).", "VASP, LAK relaxation (4 atoms, 256 k-points, 3 steps): 2.1 min on 4 vCPUs (AMD EPYC).", "VASP, LAK relaxation (4 atoms, 1,600 k-points, 3 steps): 4.5 min on 16 vCPUs (AMD EPYC).", "VASP, LAK single point with band energies (4 atoms, 560 k-points, bands at 256 k-points): 4.8 min on 4 vCPUs (AMD EPYC).", "Together these used 1.9 vCPU-hours."]}}